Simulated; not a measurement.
{"formula": "Sr3Mg2In3", "space_group": "Cmcm", "property": "relaxed structure and formation energy", "method": {"name": "r²SCAN", "program": "dft", "known_error": "On alloys and other crystals with few anions or none in our tests, it missed measured formation enthalpies by 0.05 eV per atom and volumes by 1.5% on average. Its competing phases and elements may have used any of our builds. Put on one zero, their energies agreed within 0.13 meV per atom in nine of ten, but about one magnetic run in fifty ended in another state."}, "notes": ["A learned potential took the relaxation's first steps, and DFT finished it. No distortion of lower symmetry was looked for, except any that an order of spins or orbitals brings, so the crystal may be unstable against one.", "The hull is built from a list of measured and predicted phases of these elements, in the same method. Most of those were relaxed by a learned potential and then loosely by DFT, which in a few left the potential's cell as it was.", "The states at the Fermi level are averaged over about 0.1 eV.", "A label such as Sr1 counts that element's sites, in the structure's order.", "The formation energy is relative to fcc Sr (ferromagnetic in r²SCAN, unlike the real metal; the moments lower that metal by about 8 meV per Sr atom), hcp Mg and tetragonal In.", "Our list of phases has no other structure of this formula, so none was compared."], "structure": {"cell": {"a": 4.974, "b": 12.494, "c": 16.58}, "sites": [["Sr", "4c", 0, 0.134, 0.25], ["Sr", "8f", 0, 0.4189, 0.1111], ["Mg", "8f", 0, 0.2848, 0.5864], ["In", "4c", 0, 0.8376, 0.25], ["In", "8f", 0, 0.1056, 0.0402]], "relaxed_in": "r²SCAN", "before_relaxation": {"source": "a calculated one from the Alexandria database", "space_group": "Cmcm", "cell": {"a": 5.022, "b": 12.453, "c": 16.611}, "sites": [["Sr", "4c", 0, 0.1322, 0.25], ["Sr", "8f", 0, 0.418, 0.1111], ["Mg", "8f", 0, 0.2856, 0.5884], ["In", "4c", 0, 0.8373, 0.25], ["In", "8f", 0, 0.1068, 0.0408]]}}, "values": {"formation_energy_eV_per_atom": -0.431, "energy_above_hull_meV_per_atom": 31, "cohesive_energy_eV_per_atom": 2.43, "band_gap_eV": 0.0, "states_at_fermi_level_per_eV_per_atom": 0.69, "unenhanced_sommerfeld_coefficient_mJ_per_K2_per_mol_of_atoms": 1.62, "density_g_per_cm3": 4.23, "volume_Å3_per_atom": 32.2, "magnetic_order": "none", "dimensions_of_bonding": 3, "is_polar": false, "nearest_neighbours_Å": {"Mg–In": 2.94, "Sr–In": 3.5}, "neighbours": {"Sr1": "5 In (2 at 3.50, 2 at 3.56 and 1 at 3.70 Å), 4 Mg at 3.82 Å and 6 Sr (2 at 4.24 and 4 at 4.33 Å)", "Sr2": "6 In (2 at 3.54, 2 at 3.55 and 2 at 3.61 Å), 4 Mg (2 at 3.58, 1 at 3.68 and 1 at 3.72 Å) and 4 Sr (1 at 4.21, 1 at 4.24 and 2 at 4.33 Å) [1 more In at 4.09 Å]", "Mg": "4 In (2 at 2.94, 1 at 3.07 and 1 at 3.11 Å) and 6 Sr at 3.58 to 3.82 Å", "In1": "2 Mg at 3.11 Å (121° apart) and 7 Sr (4 at 3.54, 2 at 3.56 and 1 at 3.70 Å)", "In2": "3 Mg (2 at 2.94 and 1 at 3.07 Å), 1 In at 2.96 Å and 5 Sr (1 at 3.50, 2 at 3.55 and 2 at 3.61 Å)"}, "shortest_distances_of_other_pairs_Å": {"Mg–Mg": 3.89}, "lowest_mixture_of_other_formulas": [{"formula": "SrMgIn", "space_group": "P4/nmm", "share_of_atoms": 0.75, "formation_energy_eV_per_atom": -0.428, "structure_is_by_analogy": true}, {"formula": "SrIn", "space_group": "Fdd2", "share_of_atoms": 0.25, "formation_energy_eV_per_atom": -0.564, "structure_is_from": "the Materials Project"}], "energy_above_that_mixture_meV_per_atom": 31}, "notes_on_the_results": {"notes": ["The relaxed crystal is itself among the listed phases, one from Alexandria.", "No moments survive from a start with parallel spins. The first, coarse run had moments, which died in the relaxation."]}, "run_times": {"relaxation_and_ground_state": ["The learned potential PET-MAD, first guess at the structure, which DFT may not use (16 atoms): 12 s on 4 vCPUs (AMD EPYC).", "r²SCAN single point, 2 runs (16 atoms): 16 s (80 k-points, light settings) and 36 s (24 k-points, spin-polarised) on 4 vCPUs (AMD EPYC).", "r²SCAN single point, 2 runs (16 atoms): 15 s (160 k-points) and 15 s (80 k-points, spin-polarised, light settings) on 16 vCPUs (AMD EPYC).", "r²SCAN relaxation, 2 runs (16 atoms, 96 k-points, spin-polarised, 5 steps): 45 to 49 s each on 16 vCPUs (AMD EPYC).", "r²SCAN single point with band energies (16 atoms, 96 k-points, bands at 112 k-points): 24 s on 16 vCPUs (AMD EPYC).", "Together these used 44 vCPU-minutes."]}}